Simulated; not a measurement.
{"formula": "C2H3O7PU", "space_group": "P2_1/c", "property": "core-level shift in X-ray photoemission", "of": {"line": "U 4f", "reference": "uranium, in space group 63"}, "method": {"name": "r²SCAN without spin–orbit coupling, with a core electron taken out of one atom in a supercell of 112 atoms, and the valence electrons relaxed (ΔSCF). Our own script subtracts the reference crystal's result", "program": "VASP 6.6.1, with our DFT code and pydefect 0.10.1 for a charged supercell's images", "known_error": "In our tests on 16 lines of oxides with a gap, 11 shifts were 0.4 to 1.5 eV above the measured ones, by 1.1 on average, and the others, which were Ti's and those of the narrow-gap Bi₂O₂Se, were up to 0.8 below them."}, "notes": ["The hole leaves the supercell charged. The screening part includes a correction of +0.61 eV for its periodic images, with the electrons' permittivity of 2.7 to 3.1 that our DFT code gives in r²SCAN.", "Counted from the valence band's top, as the known error's measurements of such crystals are too, a shift tells as much of that top as of the atom's charge. Counted from the Fermi level, as most spectra are, the line would lie higher by up to that top's real distance from the conduction band. The top is r²SCAN's, whose error differs between kinds of state, so a small shift between two crystals with unlike tops may be the functional's.", "The f states of U are treated as ordinary bands, without spin–orbit coupling or a correction for their correlation. If they lie at the valence band's top, the energy, which is counted from there, is less sure than usual.", "A positive shift is a higher binding energy than the reference's. The initial-state part is from the level's depth in the ground state, and the screening part is positive where the hole is screened less well than in the reference. Satellites, vibrations and surfaces are left out.", "The level's depth is from the crystal's own cell, and the screening part from two runs of the supercell with the same settings, with the hole and without. There the hole's atom is a species of its own, and the others may have softer PAW files.", "The reference was calculated at its measured structure.", "The remaining notes are on the crystal's structure and ground state.", "Where empty 5f levels set the gap, that in r²SCAN+rVV10 can be far narrower than a hybrid functional's, and we haven't tested it against measurement.", "With spin–orbit coupling a gap in r²SCAN+rVV10 is usually too narrow, so it needn't be nearer the real one than the gap without."], "caution": "Some of these results are doubtful; see the notes after them.", "values": {"binding_energy_from_the_valence_band_top_eV": 379.76, "binding_energy_shift_eV": 2.36, "initial_state_part_eV": -0.2, "screening_part_eV": 2.56, "counted_from": "the valence band's top", "reference_counted_from": "the Fermi level"}, "structure": {"cell": {"a": 6.679, "b": 7.118, "c": 13.97, "beta": 103.78}, "sites": [["U", "4e", 0.1452, 0.1681, 0.2375], ["H", "4e", 0.1077, 0.6228, 0.0441], ["H", "4e", 0.3433, 0.4967, 0.0683], ["H", "4e", 0.5007, 0.6293, 0.4422], ["C", "4e", 0.2717, 0.6294, 0.0812], ["C", "4e", 0.3658, 0.7084, 0.539], ["P", "4e", 0.2924, 0.6674, 0.2105], ["O", "4e", 0.0535, 0.2036, 0.1092], ["O", "4e", 0.1552, 0.6651, 0.7247], ["O", "4e", 0.1877, 0.5017, 0.2508], ["O", "4e", 0.2258, 0.1392, 0.3668], ["O", "4e", 0.379, 0.5533, 0.5787], ["O", "4e", 0.4301, 0.7547, 0.9599], ["O", "4e", 0.4846, 0.1957, 0.2362]], "relaxed_in": "r²SCAN+rVV10", "starting_structure": "a measured one from the Crystallography Open Database"}, "ground_state": {"method": "r²SCAN+rVV10", "program": "our DFT code", "energy_above_hull_meV_per_atom": 128, "magnetic_order": "none"}, "notes_on_the_results": {"notes": ["In r²SCAN, whose gaps are usually too narrow, the hole pulls an empty level down to the valence band, and 0.2 electrons fall into it. That makes the energy less sure than usual. If a real hole does so too, its line has satellites, and this is the energy of its best screened part.", "The remaining notes are on the crystal's structure and ground state.", "The ground state's band edges weren't searched for again with spin–orbit coupling, so its gap with that may be too wide."]}, "run_times": {"this_property": ["Our DFT code, r²SCAN DFPT permittivity and Born charges with their ground state (56 atoms, 36 k-points, 144-point k-mesh for the field's response in a reduced basis): 7.7 min on 16 vCPUs (AMD EPYC).", "pydefect, image-charge correction: 2 s on 4 vCPUs (AMD EPYC).", "Its runs, timed or not, include those on its reference."]}}